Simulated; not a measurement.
{"formula": "C9H4CoN2O4", "space_group": "P2_1/c", "property": "Bader charges", "method": {"name": "r²SCAN+rVV10, with Bader's analysis of the density", "program": "our DFT code", "known_error": "In our tests on over 100 crystals, our DFT code's and VASP's mean charges of an element differed by 0.01 e in the median, and by about 0.3 e at most, in perchlorates, where our DFT code's match a calculation with all the electrons."}, "notes": ["Sites are numbered by element in the order of the structure's list, and are given only where an element's atoms differ by 0.05 e or more.", "A Bader charge is not an oxidation state: in a salt it's usually smaller, and in an alloy it also counts how the atoms share the space.", "Our own script averages the atoms' charges, and gives any maximum of the density on a bond between two like atoms of a non-metal or metalloid to those atoms.", "The remaining notes are on the crystal's structure and ground state.", "Without a U, the gap in r²SCAN+rVV10 of a compound with moments on an open d shell can be several times too narrow.", "r²SCAN+rVV10 can choose the wrong magnetic order, or give one to a crystal that really has none."], "structure": {"cell": {"a": 9.899, "b": 5.936, "c": 15.555, "beta": 122.48}, "sites": [["Co", "4e", 0.0808, 0.2217, 0.3273], ["C", "4e", 0.1287, 0.5926, 0.4681], ["C", "4e", 0.1854, 0.052, 0.7029], ["C", "4e", 0.2524, 0.6196, 0.8058], ["C", "4e", 0.3487, 0.0984, 0.04], ["C", "4e", 0.3503, 0.5028, 0.2901], ["C", "4e", 0.3788, 0.6019, 0.5964], ["C", "4e", 0.3803, 0.7074, 0.3439], ["C", "4e", 0.4693, 0.243, 0.5714], ["C", "4e", 0.472, 0.1525, 0.8179], ["O", "4e", 0.071, 0.0591, 0.7218], ["O", "4e", 0.1381, 0.6223, 0.7135], ["O", "4e", 0.1609, 0.0936, 0.6182], ["O", "4e", 0.2666, 0.0286, 0.3688], ["N", "4e", 0.1898, 0.098, 0.9591], ["N", "4e", 0.2364, 0.7172, 0.548], ["H", "4e", 0.0066, 0.6465, 0.4181], ["H", "4e", 0.2126, 0.6324, 0.0701], ["H", "4e", 0.4467, 0.084, 0.5323], ["H", "4e", 0.4497, 0.1921, 0.2757]], "relaxed_in": "r²SCAN+rVV10", "starting_structure": "a measured one from the Crystallography Open Database"}, "values": {"mean_charges_e": {"Co": 1.4, "C": 0.59, "O": -1.26, "N": -1.34, "H": 0.24}, "charges_of_unlike_sites_e": {"C1": 1.11, "C2": 1.7, "C3": 1.69, "C4": 0.43, "C5": -0.03, "C6": 0.42, "C7": -0.01, "C8": 0.01, "C9": 0.02, "N1": -1.31, "N2": -1.36, "H1": 0.21, "H2": 0.55, "H3": 0.13, "H4": 0.09}, "mean_basin_volumes_Å3": {"Co": 10.9, "C": 8.5, "O": 14.9, "N": 14.3, "H": 4.3}}, "ground_state": {"method": "r²SCAN+rVV10", "program": "our DFT code", "energy_above_hull_meV_per_atom": 174, "magnetic_order": "antiferromagnetic"}, "run_times": {"this_property": ["Our DFT code, r²SCAN+rVV10 single point with Bader charges (80 atoms, 60 k-points, spin-polarised): 5.2 min on 16 vCPUs (Intel Xeon)."]}}